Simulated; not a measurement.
{"formula": "BiSbSe3", "space_group": "Pnma", "property": "point defect", "of": {"defect": "Tb on Bi's site"}, "method": {"name": "HSE06 supercell at one k-point, with the atoms held where r²SCAN+rVV10 left them after a search in PBEsol, and corrected for its size, with the 4f electrons of Tb held in the core, as many as Tb³⁺ has", "program": "VASP 6.6.1, with our DFT code for the band gap and the permittivities, and pydefect 0.10.1 for the correction", "known_error": "This sort of defect wasn't checked systematically, but donors' levels deeper than 0.1 eV were 0.3 eV from measured ones on average, and anion vacancies' 0.5 eV; any level at which the 4f shell of Tb gains or loses an electron is missing, and so is any charge that needs one."}, "notes": ["Charges from +2 to −2 were calculated, in a supercell of 60 atoms whose images lie 11.6 Å apart. There, at one mean-value k-point, away from Γ, VASP relaxed 17 defect structures with PBEsol, and then, with r²SCAN+rVV10, the best at each charge that the defect held. A relaxation stops, often at its first step in the second functional, once it is predicted to gain under 4 meV more in the first or 8 meV in the second, and that gain is counted. One that runs out of steps may have up to 50 meV left. The size correction (after Kumagai and Oba) uses a static permittivity of 16 to 128 by axis.", "The 4f electrons of Tb are held in the core, so any band edge, level or trapping that they would bring is left out.", "An electron that might trap itself beside it wasn't sought. This Tb has no valence electron left to give once the defect's charge is 0, so at +2 the further holes are on the host's atoms. Only the nearest neighbours are listed, so longer bonds may be left out.", "The remaining notes are on the crystal's structure and ground state.", "The ground state's band edges weren't searched for again with spin–orbit coupling, so its gap with that may be too wide. The ground state's two gaps alone don't show whether spin–orbit coupling has inverted the bands.", "Without spin–orbit coupling, the gap in r²SCAN+rVV10 of a compound of Pb, Bi or Po can be far wider than the real one, as it is in PbTe and Bi₂Te₃.", "With spin–orbit coupling a gap in r²SCAN+rVV10 is usually too narrow, unless the bands are inverted, so it needn't be nearer the real one than the gap without."], "values": {"host_band_gap_eV": 1.34, "stable_charges": [2, 0], "transition_levels": [{"charges": "+2/0", "above_valence_band_eV": 0.53, "below_conduction_band_eV": 0.81}]}, "structure": {"cell": {"a": 11.902, "b": 4.065, "c": 11.578}, "sites": [["Bi", "4c", 0.0098, 0.25, 0.1671], ["Sb", "4c", 0.3517, 0.25, 0.9546], ["Se", "4c", 0.0543, 0.25, 0.6293], ["Se", "4c", 0.2105, 0.25, 0.3049], ["Se", "4c", 0.3728, 0.25, 0.5556]], "relaxed_in": "r²SCAN+rVV10", "starting_structure": "a calculated one from the Materials Project"}, "ground_state": {"method": "r²SCAN+rVV10", "program": "our DFT code", "energy_above_hull_meV_per_atom": 5, "magnetic_order": "none"}, "notes_on_the_results": {"notes": ["VASP then ran HSE06 on five of the defect's structures and on the perfect cell, with the atoms held. Those are the states that were stable in r²SCAN or might become so, and the hybrid hasn't tested any other charge. The valence-band top is the perfect cell's highest level, moved by r²SCAN's step from its k-point to the true top, and the gap of 1.3 eV is HSE06's by our DFT code. These values leave out spin–orbit coupling, which narrows the ground state's gap by 0.29 eV.", "As the Fermi level rises through the gap, the defect's charge goes from +2 to 0. (+2/0) lies 0.53 eV above the valence-band top and 0.81 eV below the conduction-band bottom. It takes more than one electron at once (negative U), and there the charge +1 lies 0.45 eV higher. No negative state was found to be stable in the gap (though the crossing (0/−2) lies only 0.17 eV inside the conduction band).", "Counting from the valence-band top, the study from r²SCAN+rVV10's energies, in the same gap, has (+2/0) at 0.39 eV.", "At a charge of 0, it has 7 Se at 2.86 to 3.26 Å, where Bi had 6 Se at 2.78 to 3.20 Å. At a charge of +2, it has 7 Se at 2.84 to 3.05 Å, where Bi had 6 Se at 2.78 to 3.20 Å, and lies 0.4 Å off the site, and 2 Se atoms have moved 0.6 to 0.7 Å off their sites, and two Se have formed a bond of 2.39 Å."]}, "run_times": {"this_property": ["Our DFT code, r²SCAN single point (20 atoms, 20 k-points): 20 s on 4 vCPUs (Intel Xeon 6975P-C).", "Our DFT code, r²SCAN single point (20 atoms, 84 k-points): 15 s on 16 vCPUs (AMD EPYC).", "Our DFT code, r²SCAN single point with band energies, 3 runs (20 atoms, 20 k-points): from 13 s (bands at 22 k-points) to 21 s (bands at 54 k-points) on 16 vCPUs (AMD EPYC), summing to 50 s.", "Our DFT code, r²SCAN single point with band energies, 3 runs (20 atoms): from 18 s (20 k-points, bands at 10 k-points) to 28 s (32 k-points, bands at 4 k-points) on 4 vCPUs, summing to 72 s.", "Our DFT code, HSE06 single point with band energies (20 atoms, 32 k-points, bands at 3 k-points): 4.4 min on 32 vCPUs (AMD EPYC).", "Our DFT code, r²SCAN DFPT Γ-point phonons, permittivity and Born charges with their ground state (20 atoms, 40 k-points, further k-points of its own for the field's response): 49 min on 4 vCPUs (AMD EPYC 7R43).", "pydefect, finite-size charge corrections, 22 runs: 2 to 4 s each on 4 vCPUs, summing to 65 s.", "Its runs, timed or not, include those on the perfect crystal, and the semilocal search for the defect's structures."]}}